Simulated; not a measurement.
{"formula": "MnTaO5", "space_group": "Pnma", "property": "magnetic ground state among collinear orders", "method": {"name": "r²SCAN+U (U = 1.7 eV on Mn)", "program": "dft", "known_error": "On oxides and halides with a U in our tests, it told rightly whether a magnet has a net moment or is an antiferromagnet in 158 of 184, missed measured ordered moments by 0.3 μB on average, and gave an order to 10 of 11 that really have none. Its competing phases and elements may have used any of our builds. Put on one zero, their energies agreed within 0.13 meV per atom in nine of ten, but about one magnetic run in fifty ended in another state."}, "notes": ["The moments are spins alone, and a site's is that within a sphere whose radius is about 0.4 of its atom's shortest bond.", "A label such as O2 counts that element's sites, in the structure's order.", "The values with spin–orbit coupling rest on a further run, with no atom moved and the spins started along c. All the others leave it out.", "In our tests on oxides, the gap in r²SCAN with a U missed measured ones by 0.5 eV on average, and was about as often too wide as too narrow."], "caution": "Some of these results are doubtful; see the notes after them.", "values": {"magnetic_order": "antiferromagnetic", "kind_of_order_is_decided_in_this_method": true, "net_moment_μB_per_formula_unit": 0.0, "site_moments_μB": {"Mn": [1.44, -1.44], "O2": [0.03, -0.03], "O4": [0.03, -0.03]}, "with_spin_orbit": {"sizes_of_spin_moments_μB": {"Mn": 1.43}}, "without_it_on_the_same_k_points": {"sizes_of_spin_moments_μB": {"Mn": 1.44}}, "list_of_orders": [{"order": "the ground state's order (spins opposed in all of the Mn–Mn pairs at 4.57 Å, all at 4.95 Å and none at 6.62 Å)", "energy_meV_per_magnetic_atom": -16.0}, {"order": "spins opposed in all of the Mn–Mn pairs at 4.57 Å, half at 4.95 Å and half at 6.62 Å", "energy_meV_per_magnetic_atom": -10.9}, {"order": "spins opposed in half of the Mn–Mn pairs at 4.57 Å, half at 4.95 Å and none at 6.62 Å", "energy_meV_per_magnetic_atom": -9.3}, {"order": "spins opposed in half of the Mn–Mn pairs at 4.57 Å, half at 4.95 Å and all at 6.62 Å", "energy_meV_per_magnetic_atom": -8.9}, {"order": "parallel spins", "energy_meV_per_magnetic_atom": 0}]}, "structure": {"cell": {"a": 11.726, "b": 5.525, "c": 6.895}, "sites": [["Mn", "4c", 0.1551, 0.25, 0.4708], ["Ta", "4c", 0.4421, 0.25, 0.6613], ["O", "4a", 0, 0, 0], ["O", "4c", 0.0832, 0.25, 0.683], ["O", "4c", 0.2956, 0.25, 0.5239], ["O", "8d", 0.123, 0.5005, 0.3485]], "relaxed_in": "r²SCAN+U (U = 1.7 eV on Mn)", "starting_structure": "a guess, made by putting other elements into another crystal's structure, and relaxing or resizing it with learned potentials"}, "ground_state": {"method": "r²SCAN+U", "program": "dft", "energy_above_hull_meV_per_atom": 223}, "notes_on_the_results": {"notes": ["By their coarse meshes of k-points, the list's energies can be several meV off.", "Spins are opposed in all of the Mn–Mn pairs at 4.58 Å and in all at 4.95 Å. The spins form alternating (010) layers, 2.8 Å apart.", "This is the lowest state found from 14 collinear starts. The list's distances and energies, per Mn, are from rougher runs with fewer k-points, on the structure relaxed from parallel spins. With the two compared states relaxed and with the full k-points, this state lies 16.2 meV per Mn below parallel spins. The list leaves out further states, from −8.7 up.", "The electrons with a U may settle in several states, and this is the lowest that a search found in this cell."]}}